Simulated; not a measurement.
{"formula": "Cu2Br3", "space_group": "Imm2", "property": "magnetic ground state among collinear orders", "method": {"name": "r²SCAN+rVV10", "program": "dft", "known_error": "On oxides and halides that come out as metals without a U in our tests, it told rightly whether a magnet has a net moment or is an antiferromagnet in 25 of 44, and gave moments to 32 of 38 that have no magnetic order. Its competing phases and elements may have used any of our builds. Put on one zero, their energies agreed within 0.13 meV per atom in nine of ten, but about one magnetic run in fifty ended in another state."}, "notes": ["The moments are spins alone, and a site's is that within a sphere whose radius is about 0.4 of its atom's shortest bond.", "A label such as Br1 counts that element's sites, in the structure's order.", "r²SCAN binds monovalent Cu in halides too weakly against divalent Cu and the metal, by 0.3 to 0.5 eV for each Cu atom in our tests against measurement. So it makes the real CuCl, CuBr and CuI unstable, and halides with less Cu too stable.", "Without a U, r²SCAN+rVV10 can turn an insulating oxide or halide with moments into a metal.", "r²SCAN+rVV10 can give a metal moments that are too large, or that the real one lacks, and can choose the wrong order."], "caution": "Some of these results are doubtful; see the notes after them.", "structure": {"cell": {"a": 3.827, "b": 11.56, "c": 5.515}, "sites": [["Cu", "4d", 0, 0.1605, 0], ["Br", "2a", 0, 0, 0.2597], ["Br", "4d", 0, 0.3375, 0.2347]], "relaxed_in": "r²SCAN+rVV10", "starting_structure": "a calculated one from the Open Quantum Materials Database"}, "values": {"magnetic_order": "ferromagnetic", "kind_of_order_is_decided_in_this_method": false, "net_moment_μB_per_formula_unit": 0.46, "magnetisation_T": 0.044, "site_moments_μB": {"Cu": 0.14, "Br1": 0.05, "Br2": 0.04}, "spin_polarisation_at_fermi_level_percent": -28, "list_of_orders": [{"order": "parallel spins", "energy_meV_per_magnetic_atom": 0}, {"order": "no moments", "energy_meV_per_magnetic_atom": 2.6}]}, "ground_state": {"method": "r²SCAN+rVV10", "program": "dft", "energy_above_hull_meV_per_atom": 22}, "notes_on_the_results": {"notes": ["By their coarse meshes of k-points, the list's energies can be several meV off.", "The polarisation is averaged over about 0.1 eV, and is negative since it favours the minority spin.", "The magnetic order is undecided, since the lowest states are too close to rank with confidence. One of them has no moments, and the values are for another.", "This is the lowest state found from nine collinear starts. The list's distances and energies, per Cu, are from rougher runs with fewer k-points, on the structure relaxed from parallel spins. With the full k-points, and relaxed only where that promised a gain, the best other state lies 1.1 meV per Cu higher.", "It isn't a half-metal: the majority spin has a gap of 2.79 eV, but the Fermi level lies 0.27 eV below it."]}}